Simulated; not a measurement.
{"title": "A matched pair for the selective deposition of Mo: MoCl₅, with SiMe₃(NMe₂) as the inhibitor, on Si₃N₄ and on SiO₂", "precursor": "MoCl₅ [molybdenum pentachloride]", "inhibitor": "SiMe₃(NMe₂) [(dimethylamino)trimethylsilane]", "co-reactant": "H₂ [hydrogen]", "series": ["Selective deposition: MoCl₅ [molybdenum pentachloride], after SiMe₃(NMe₂) [(dimethylamino)trimethylsilane], on two surfaces. The first is each member in turn, and the second is amorphous SiO₂ with 4.1 OH per nm²", "Selective deposition: MoCl₅ [molybdenum pentachloride], after each inhibitor, on two surfaces. The first is amorphous Si₃N₄ with 4.3 NH₂ and 4.3 NH per nm², and the second is amorphous SiO₂ with 4.1 OH per nm²"], "method": "Plane-wave PAW DFT, on periodic slabs. Learned potentials quenched any glass and proposed the poses and paths, and r²SCAN+rVV10 refined the lowest, so it gives the structures, bond lengths and charges. The other functionals' energies are single points on those structures, with hybrids only where the slab has a gap. A lower pose or path may exist, and only a few sorts of first reaction were searched. On a layer those were up to three sorts at what is left of the surface, and one attack on the inhibitor.", "known_errors": "Such calculations failed our test of whether they predict a measured selectivity. A kinetic rule, which we fixed beforehand, turned their energies into a call of growth on one surface, on the other, or with no selectivity. It was right for 22 of 50 published cases (44%), where always saying “no selectivity” is right for 25. Of the 25 selective cases it got 6 and had 3 backwards, and it called 9 of the other 25 selective. Where all the functionals agreed it was right for 19 of 38. On 24 further cases it got 11, as does that same guess. This tests the slabs, the energies and that rule together, and says nothing of any one energy's accuracy. The simpler comparisons of rates that are given here weren't tested themselves, and neither they nor the methods' agreement should be read as a forecast of whether or where a film grows. Each surface is one small, ideal patch, which is taken to stay as it is. A rate is that of the most reactive site that was found, however scarce, so a face with few such sites can seem as reactive as one with many. Steps, grain boundaries, dirt, later reactions, the precursor's decomposition in the gas and the growth of nuclei are left out, so a ratio of first steps' rates isn't a film's selectivity. This method's transition states missed our check against measurements: r²SCAN+rVV10 put 18 of 19, mostly of small molecules on silicon and metals, lower against the gas than experiments do, and was off by 0.38 eV on average (76% of their mean size, or 3.7 decades in a rate at 250 °C), and rev-vdW-DF2 by 0.30 eV (59%). A second check judged r²SCAN+rVV10's mean errors by pass marks that we fixed beforehand. Its measurements are mostly of small molecules, and its desorptions mostly of weakly bound ones, near 200 K. The 55 free-energy barriers to desorption from metals were 22% off, mostly too high, which passes, but is no better than guessing one value for all (rev-vdW-DF2 was 30% off, mostly too low, and misses). Without Au and Ag r²SCAN+rVV10's error is 32%, which would miss. The 31 on bare oxides and graphite were 18% off, which passes (rev-vdW-DF2 was 29% off, and misses). The 20 prefactors of desorption were 1.5 decades off, mostly too high, which only just passes, but is no better than guessing one value for all. The 16 free-energy barriers to a first reaction on metals were 26% off, mostly too low, which misses (rev-vdW-DF2 was 26% off, mostly too low, and misses). The 14 free-energy barriers to a layer's decomposition on metals were 51% off, mostly too high, which misses, and is no better than guessing one value for all (rev-vdW-DF2 was 50% off, and misses). The worst was four times too high, in a perfect layer that left its fragments no free site, and 3 more layers gave no value. The 10 chances that a precursor reacts at a collision were 4.2 decades off, too high in 8, which misses, and is no better than guessing one value for all (rev-vdW-DF2 was 4.0 decades off, too high in 8, and misses). About half of those references are our estimates from the dose that saturates a face, whereas the calculation is for its best site. The 12 chances that H₂ or CH₄ reacts at a collision with a metal were 1.6 decades off, too high in 12, which passes (rev-vdW-DF2 was 1.0 decades off, too high in 10, and passes). The 43 full layers' densities were 27% off, which misses. On metals the outcome was right for 42 of 43 molecules that react on heating, and 18 of 27 that leave whole, which misses. Another 5 of its slowest cases hadn't ended. No rate was checked for a precursor of Mo, Ru or Hf, on a native oxide, or for any precursor on a layer. The Si₃N₄ slab isn't in its lowest form. The values here count from the slab as it was prepared, unless they say otherwise. The SiO₂ slab isn't in its lowest form. The values here count from the slab as it was prepared, unless they say otherwise.", "definitions": "Energies are electronic ones, in eV, with no zero-point term. A binding energy, a top and a reaction energy count from the surface and the molecule apart, and are negative where they lie lower. A reaction's top is its highest saddle, or what stands in for one, and its products may lie higher still. Its barrier is that top above the whole molecule's bound state, as it's given. No barrier was searched between that state and the gas or a path's start, so the desorption barrier is taken as the binding's size. A reaction's values are those of the site where its path was followed, and its product may lie lower at another. A table of the fastest reaction's rates takes each method's own fastest at each temperature. But on a layer each reaction's way in from the gas was followed too, and gives the top where it's the harder step. A layer's loss counts from the intact layer, with any co-reactant apart. It's that of one of the better-held molecules, so a weaker one may go sooner, and the last ones later. A method that has no value for it is given r²SCAN+rVV10's in the fates. Those and the uptakes are a freshly dosed layer's, before any co-reactant. A star marks what is bound to the surface, and ·H a molecule or ligand that has taken up a hydrogen.", "rates": {"about": "Rates are by transition-state theory, from each named method's energies on r²SCAN+rVV10's structures, with a value for each temperature. The spread is the range of the methods' logarithms. rev-vdW-DF2 and optB88-vdW are close kin, so their agreement shows little. Gases are ideal, with their translation, rigid rotation, symmetry number and spin. Calculated vibrations are r²SCAN+rVV10's harmonic ones, of the whole molecule and of the surface's light atoms that it engages. A small imaginary one counts as real, and any under 50 cm⁻¹ is raised to that. Vibrations from the clean face are r²SCAN+rVV10's harmonic ones for the same sort of state without the inhibitor, so they leave out any entropy that crowding takes. Estimated vibrations come from a rule of ours, which turns a gas's rigid motions into soft vibrations and is fitted to calculated ones, so their prefactors are only typical ones. On 919 calculated states, most of them outside that fit, it misses the free energy's thermal part by 12% on average (about 13-fold in a rate at 280 °C), and by far more with bulky ligands, so it's shifted to match a like calculated state where there is one. Every site is taken to cover 0.2 nm², to match the calculated one, to ignore its neighbours and to trap each molecule that strikes it while it's empty. Desorption follows from that by detailed balance. “At once” marks a constant over kT/h, about 10¹³ s⁻¹, where this theory fails and no spread is given. A reaction's rate is how fast an unreacted site is converted for good, if that were its only reaction. A product can fall back until its by-product leaves, or until a further step uses it up, which is assumed to take a second. Only the time that a site spends unreacted is counted, so a rate can exceed that step's. A layer's group that leaves as a molecule counts as lost only once it's in the gas. The rate includes the wait for a molecule, so it can't exceed the collisions, and methods that all reach that limit may still differ on the barrier. Tunnelling, other conformers and a weakly bound molecule's free gliding are left out, so the spread isn't the whole error. These are single steps on an ideal face, and not rates of growth.", "celsius": [250, 400, 550], "pressures_Pa": {"inhibitor": 100, "co-reactant": 100}}, "surfaces": {"Si₃N₄": {"is": "amorphous Si₃N₄ with 4.3 NH₂ and 4.3 NH per nm²", "note": "This is one patch of 1.2 nm² of one glass, whose sites differ from each other and from other patches'. Its top has tetrahedra that share an edge, which may be unusually reactive.", "slab's_band_edges_from_the_vacuum_eV": {"r²SCAN+rVV10": {"highest_filled": -4.53, "lowest_empty": -0.76}, "HSE06-D3(BJ)": {"highest_filled": -5.15, "lowest_empty": -0.75}}}, "SiO₂": {"is": "amorphous SiO₂ with 4.1 OH per nm²", "note": "This is one patch of 1.5 nm² of one glass, whose sites differ from each other and from other patches'. It has strained small rings, and hollows about 5 Å deep.", "slab's_band_edges_from_the_vacuum_eV": {"r²SCAN+rVV10": {"highest_filled": -8.15, "lowest_empty": -1.93}, "HSE06-D3(BJ)": {"highest_filled": -9.09, "lowest_empty": -1.75}}}}, "precursor_on_the_clean_surfaces": {"Si₃N₄": {"cell": "1.16 nm², 105 atoms before the gas, 1×1 k-points and 510 eV", "doubts": ["Some of these results are doubtful; see the notes after them."], "whole_molecule": {"held_by": "1 bond between its Mo and the face's N and 2 hydrogen bonds between its Cl and the face's H", "shortest_distances_Å": {"its Mo to the face's N": 1.88, "its Cl to the face's H": 2.08}, "its_most_stretched_bond": "Mo–Cl, by 10%", "bader_charge_of_the_bound_molecule_e": -0.68, "binding_energy_eV": {"r²SCAN+rVV10": -2.49, "rev-vdW-DF2": -2.27, "optB88-vdW": -2.47, "HSE06-D3(BJ)": -2.83, "spread": "0.56 eV (22%)"}, "vibrations": "calculated", "desorption": {"log10_prefactor_per_second_at_400_C": 18.3, "log10_rate_constant_per_second": {"r²SCAN+rVV10": [-4.3, 0.8, 3.9], "rev-vdW-DF2": [-2.2, 2.4, 5.2], "optB88-vdW": [-4.1, 0.9, 4.1], "HSE06-D3(BJ)": [-7.5, -1.8, 1.9], "spread": [5.3, 4.2, 3.3]}}}, "fastest_reaction_by_r²SCAN+rVV10_at_400_C": {"equation": "N–H* + MoCl₅ → N–MoCl₄* + HCl", "sort": "exchange of its Cl with the face's N–H", "lengths_at_its_top_Å": {"N–H, parting": 3.25, "Mo–Cl, parting": 3.53, "Mo–N, forming": 1.92}, "vibrations": "calculated", "log10_prefactor_per_second_at_400_C": 12.4, "notes_on_the_results": {"doubts": ["At its path's end the HCl has given its proton to another atom, so its desorption energy includes its forming again."]}}, "other_reactions": [{"equation": "MoCl₅ → MoCl₅*, with new covalent bonds", "r²SCAN+rVV10": {"reaction_energy_eV": -1.59}, "notes_on_the_results": {"doubts": ["At 400 °C its product mostly falls back."]}}], "notes_on_the_results": {"doubts": ["One of the face's protons moved to, or well towards, another atom under the bound molecule. The binding includes that, and no barrier to it was searched for."]}}, "SiO₂": {"cell": "1.45 nm², 101 atoms before the gas, 1×1 k-points and 540 eV", "whole_molecule": {"held_by": "1 bond between its Mo and the face's O and 1 hydrogen bond between its Cl and the face's H", "shortest_distances_Å": {"its Mo to the face's O": 2.28, "its Cl to the face's H": 2.11}, "bader_charge_of_the_bound_molecule_e": -0.04, "binding_energy_eV": {"r²SCAN+rVV10": -1.08, "rev-vdW-DF2": -0.9, "optB88-vdW": -1.18, "HSE06-D3(BJ)": -1.15, "spread": "0.28 eV (26%)"}, "vibrations": "calculated", "desorption": {"log10_prefactor_per_second_at_400_C": 17.6, "log10_rate_constant_per_second": {"r²SCAN+rVV10": [8.3, 10.4, 11.7], "rev-vdW-DF2": [11.7, 12.8], "optB88-vdW": [7.4, 9.7, 11.1], "HSE06-D3(BJ)": [7.6, 9.9, 11.3]}}}, "fastest_reaction_by_r²SCAN+rVV10_at_400_C": {"equation": "O–H* + MoCl₅ → O–MoCl₄* + HCl", "doubts": ["Some of these results are doubtful; see the notes after them."], "sort": "exchange of its Cl with the face's O–H", "lengths_at_its_top_Å": {"O–H, parting": 1.83, "H–Cl, forming": 1.31, "Mo–O, forming": 1.96}, "vibrations": "calculated", "log10_prefactor_per_second_at_400_C": 13.3, "notes_on_the_results": {"doubts": ["Another proposed path, which might be lower, came to nothing in DFT."]}}, "other_reactions": [{"equation": "MoCl₅ → MoCl₄* + Cl*", "no_result": "DFT followed it, but its top, its product or its rate was unsound, so its values are left out. As calculated it wasn't clearly faster than those that are given, though it might be."}]}}, "inhibitor_on_the_clean_surfaces": {"Si₃N₄": {"cell": "1.16 nm², 105 atoms before the gas, 1×1 k-points and 510 eV", "whole_molecule": {"held_by": "1 hydrogen bond between its N and the face's H", "shortest_distances_Å": {"its N to the face's H": 2.12}, "bader_charge_of_the_bound_molecule_e": 0.01, "binding_energy_eV": {"r²SCAN+rVV10": -0.71, "rev-vdW-DF2": -0.63, "optB88-vdW": -0.85, "HSE06-D3(BJ)": -0.76, "ωB97M-V": -0.79, "spread": "0.22 eV (31%)"}, "vibrations": "calculated", "desorption": {"log10_rate_constant_per_second": {"r²SCAN+rVV10": [12.0, "at once", "at once"], "rev-vdW-DF2": [12.8, "at once", "at once"], "optB88-vdW": [10.7, 12.2, 13.1], "HSE06-D3(BJ)": [11.5, 12.9, "at once"], "ωB97M-V": [11.3, 12.7, "at once"], "spread": [2.1, null, null]}}}, "fastest_reaction_by_r²SCAN+rVV10_at_400_C": {"equation": "N–H* + SiMe₃(NMe₂) → N–SiMe₃* + HNMe₂", "sort": "exchange of its NMe₂ with the face's N–H", "lengths_at_its_top_Å": {"N–H, parting": 1.58, "H–N, forming": 1.1, "Si–N, forming": 2.41}, "barrier_eV": {"r²SCAN+rVV10": 1.38, "rev-vdW-DF2": 1.32, "optB88-vdW": 1.37, "HSE06-D3(BJ)": 1.37, "ωB97M-V": 1.45, "spread": "0.13 eV (9%)"}, "top_eV": {"r²SCAN+rVV10": 0.67, "rev-vdW-DF2": 0.69, "optB88-vdW": 0.52, "HSE06-D3(BJ)": 0.61, "ωB97M-V": 0.66, "spread": "0.17 eV (25%)"}, "reaction_energy_with_the_by_product_in_the_gas_eV": {"rev-vdW-DF2": -0.34, "optB88-vdW": -0.43, "HSE06-D3(BJ)": -0.54, "ωB97M-V": -0.44}, "desorption_barrier_of_the_by_product_eV": {"r²SCAN+rVV10": 0.5, "rev-vdW-DF2": 0.45, "optB88-vdW": 0.59, "HSE06-D3(BJ)": 0.53, "ωB97M-V": 0.55, "spread": "0.14 eV (28%)"}, "vibrations": "calculated", "log10_prefactor_per_second_at_400_C": 11.4}, "log10_rate_of_the_fastest_reaction_per_site_per_second": {"r²SCAN+rVV10": [-8.2, -6.6, -5.6], "rev-vdW-DF2": [-8.4, -6.8, -5.7], "optB88-vdW": [-6.8, -5.5, -4.7], "HSE06-D3(BJ)": [-7.7, -6.2, -5.3], "ωB97M-V": [-8.1, -6.6, -5.6], "spread": [1.3, 1.0]}}, "SiO₂": {"cell": "1.45 nm², 101 atoms before the gas, 1×1 k-points and 540 eV", "whole_molecule": {"held_by": "1 hydrogen bond between its N and the face's H", "shortest_distances_Å": {"its N to the face's H": 1.61}, "its_most_stretched_bond": "Si–N, by 3%", "bader_charge_of_the_bound_molecule_e": 0.12, "binding_energy_eV": {"r²SCAN+rVV10": -1.08, "rev-vdW-DF2": -1.06, "optB88-vdW": -1.3, "HSE06-D3(BJ)": -1.18, "ωB97M-V": -1.06, "spread": "0.24 eV (22%)"}, "vibrations": "calculated", "desorption": {"log10_prefactor_per_second_at_400_C": 18.2, "log10_rate_constant_per_second": {"r²SCAN+rVV10": [8.8, 10.9, 12.2], "rev-vdW-DF2": [9.0, 11.1, 12.4], "optB88-vdW": [6.7, 9.3, 10.9], "HSE06-D3(BJ)": [7.9, 10.2, 11.7], "ωB97M-V": [9.1, 11.1, 12.4], "spread": [2.4, 1.8]}}}, "fastest_reaction_by_r²SCAN+rVV10_at_400_C": {"equation": "O–H* + SiMe₃(NMe₂) → O–SiMe₃* + HNMe₂", "doubts": ["Some of these results are doubtful; see the notes after them."], "sort": "exchange of its NMe₂ with the face's O–H", "lengths_at_its_top_Å": {"O–H, parting": 2.16, "H–N, forming": 1.02, "Si–O, forming": 1.93}, "barrier_eV": {"r²SCAN+rVV10": 0.45, "rev-vdW-DF2": 0.48, "optB88-vdW": 0.43, "HSE06-D3(BJ)": 0.54, "ωB97M-V": 0.38, "spread": "0.16 eV (36%)"}, "top_eV": {"r²SCAN+rVV10": -0.64, "rev-vdW-DF2": -0.59, "optB88-vdW": -0.87, "HSE06-D3(BJ)": -0.64, "ωB97M-V": -0.68, "spread": "0.28 eV (44%)"}, "reaction_energy_with_the_by_product_in_the_gas_eV": {"r²SCAN+rVV10": -0.99, "rev-vdW-DF2": -0.92, "optB88-vdW": -1.02, "HSE06-D3(BJ)": -1.01, "ωB97M-V": -1.0, "spread": "0.10 eV (10%)"}, "desorption_barrier_of_the_by_product_eV": {"r²SCAN+rVV10": 0.51, "rev-vdW-DF2": 0.47, "optB88-vdW": 0.66, "HSE06-D3(BJ)": 0.54, "ωB97M-V": 0.54, "spread": "0.19 eV (37%)"}, "vibrations": "calculated", "log10_prefactor_per_second_at_400_C": 12.1, "notes_on_the_results": {"doubts": ["An approximate top stands in for its transition state, so its rate is rough.", "Its top is a saddle that a separate search of ours found, and wasn't converged again here."]}}, "log10_rate_of_the_fastest_reaction_per_site_per_second": {"r²SCAN+rVV10": [3.3, 2.4, 1.7], "rev-vdW-DF2": [2.8, 2.0, 1.4], "optB88-vdW": [5.1, 4.1], "HSE06-D3(BJ)": [3.3, 2.3, 1.7], "ωB97M-V": [3.7, 2.6, 2.0]}}}, "inhibitor_layers": {"Si₃N₄": {"no_layer": "No layer was built, since by r²SCAN+rVV10 the whole molecule leaves within a second even at 100 °C, and no reaction that was found would leave a lasting product within an hour at 1 kPa and up to 400 °C."}, "SiO₂": {"form": "a layer of SiC₃H₉ from SiMe₃(NMe₂), held by Si–O bonds, in place of some of the face's H (SiMe₃(NMe₂) + H* → SiC₃H₉* + C₂H₇N)", "molecules_in_the_cell": 4, "molecules_per_nm2": 2.8, "height_Å": 3.1, "bonds_to_the_face": {"Si–O": {"for_each_molecule": 1.0, "mean_Å": 1.67}}, "share_of_the_face_hidden_from_above": 0.79, "widest_opening_with_one_missing_Å": 5.1, "face's_protons_left_in_the_cell": {"O–H": 2}, "energy_of_adding_the_first_eV": {"r²SCAN+rVV10": -1.06, "rev-vdW-DF2": -0.97, "optB88-vdW": -1.11, "HSE06-D3(BJ)": -1.12, "ωB97M-V": -1.06, "spread": "0.15 eV (14%)"}, "loss_by_heat": {"equation": "C₃H₉OSi* + H* → C₃H₁₀OSi", "doubts": ["Some of these results are doubtful; see the notes after them."], "top_eV": {"rev-vdW-DF2": 1.39, "optB88-vdW": 1.46, "HSE06-D3(BJ)": 1.59, "ωB97M-V": 1.52}, "reaction_energy_with_the_by_product_in_the_gas_eV": {"r²SCAN+rVV10": 2.16, "rev-vdW-DF2": 1.95, "optB88-vdW": 2.21, "HSE06-D3(BJ)": 2.31, "ωB97M-V": 2.17, "spread": "0.36 eV (17%)"}, "vibrations": "calculated and estimated", "log10_rate_per_molecule_per_second": {"r²SCAN+rVV10": [-1.4, 2.0, 4.1], "rev-vdW-DF2": [-0.4, 2.7, 4.7], "optB88-vdW": [2.2, 4.3], "HSE06-D3(BJ)": [1.3, 3.5], "ωB97M-V": [-1.7, 1.8, 3.9]}, "notes_on_the_results": {"doubts": ["Its top has no imaginary vibration among the atoms that were moved, so it's very flat, or needs more of the face to move.", "A path with a saddle 0.28 eV lower was passed over, for its poorer product or its other stages.", "The step C₃H₉OSi* + H* → C₃H₁₀OSi uses up a cell's 2 remaining acidic H, so by itself it can take at most 2 of its 4 molecules, and only thins the layer.", "The layer is crowded, in that its weakest molecule gains 0.4 eV less than a lone one in r²SCAN+rVV10. Any one molecule's loss can relieve that, so a fast loss may only thin the layer."]}}, "loss_by_H₂": {"equation": "C₃H₉Si* + H₂ → C₃H₁₀Si + H*", "doubts": ["Some of these results are doubtful; see the notes after them."], "top_eV": {"r²SCAN+rVV10": 2.46, "rev-vdW-DF2": 2.38, "optB88-vdW": 2.44, "HSE06-D3(BJ)": 2.45, "ωB97M-V": 2.59, "spread": "0.21 eV (9%)"}, "reaction_energy_with_the_by_product_in_the_gas_eV": {"rev-vdW-DF2": 1.13, "optB88-vdW": 1.4, "HSE06-D3(BJ)": 1.21, "ωB97M-V": 1.29}, "vibrations": "calculated", "log10_rate_per_molecule_per_second": {"rev-vdW-DF2": [-19.4, -14.2, -10.9], "optB88-vdW": [-20.0, -14.7, -11.3], "HSE06-D3(BJ)": [-14.7, -11.3], "ωB97M-V": [-21.4, -15.8, -12.2]}, "notes_on_the_results": {"doubts": ["The layer is crowded, in that its weakest molecule gains 0.4 eV less than a lone one in r²SCAN+rVV10. Any one molecule's loss can relieve that, so a fast loss may only thin the layer."]}}}}, "precursor_on_a_full_layer": {"SiO₂": {"note": "These take the layer as given, though r²SCAN+rVV10 doesn't show it to stay at 400 or 550 °C.", "cell": "1.45 nm², with 149 atoms in the slab and its layer, 1×1 k-points and a cutoff of 540 eV", "not_searched": ["The clean face's reaction MoCl₅ → MoCl₄* + Cl* wasn't searched here."], "whole_molecule": {"held_by": "no bond or hydrogen bond, going by distances", "shortest_distances_Å": {"its Cl to an inhibitor's H": 2.87}, "height_of_its_Mo_above_the_undisturbed_layer's_highest_heavy_atom_Å": 1.3, "bader_charge_of_the_bound_molecule_e": -0.01, "binding_energy_eV": {"r²SCAN+rVV10": -0.56, "rev-vdW-DF2": -0.51, "optB88-vdW": -0.76, "HSE06-D3(BJ)": -0.73, "spread": "0.25 eV (45%)"}, "vibrations": "estimated", "desorption": {"log10_rate_constant_per_second": {"r²SCAN+rVV10": [12.5, "at once", "at once"], "rev-vdW-DF2": [13.0, "at once", "at once"], "optB88-vdW": [10.6, 12.0, 12.8], "HSE06-D3(BJ)": [10.9, 12.2, 12.9], "spread": [2.4, null, null]}}}, "fastest_reaction_by_r²SCAN+rVV10_at_400_C": {"equation": "O–[C₃H₉Si]* + MoCl₅ → O–MoCl₄* + [C₃H₉Si]Cl, where the inhibitor's group is in square brackets", "sort": "an attack across the Si–O bond that anchors the inhibitor", "lengths_at_its_top_Å": {"Si–O, parting": 2.84, "Si–Cl, forming": 3.61, "Mo–O, forming": 1.97}, "barrier_eV": {"r²SCAN+rVV10": 1.67, "rev-vdW-DF2": 1.73, "optB88-vdW": 1.61, "HSE06-D3(BJ)": 1.74, "spread": "0.13 eV (8%)"}, "top_eV": {"r²SCAN+rVV10": 1.11, "rev-vdW-DF2": 1.22, "optB88-vdW": 0.86, "HSE06-D3(BJ)": 1.01, "spread": "0.36 eV (32%)"}, "reaction_energy_with_the_by_product_in_the_gas_eV": {"r²SCAN+rVV10": 0.11, "rev-vdW-DF2": 0.23, "optB88-vdW": 0.24, "HSE06-D3(BJ)": 0.0, "spread": "0.24 eV (218%)"}, "desorption_barrier_of_the_by_product_eV": {"r²SCAN+rVV10": 0.28, "rev-vdW-DF2": 0.19, "optB88-vdW": 0.57, "HSE06-D3(BJ)": 0.31, "spread": "0.38 eV (136%)"}, "vibrations": "estimated", "log10_prefactor_per_second_at_400_C": 12.2}, "log10_rate_of_the_fastest_reaction_per_site_per_second": {"r²SCAN+rVV10": [-12.0, -9.5, -7.8], "rev-vdW-DF2": [-13.1, -10.3, -8.5], "optB88-vdW": [-9.6, -7.6, -6.3], "HSE06-D3(BJ)": [-11.1, -8.7, -7.2], "spread": [3.5, 2.7, 2.2]}, "other_reactions": [{"equation": "O–H* + MoCl₅ → O–MoCl₄* + HCl", "doubts": ["Some of these results are doubtful; see the notes after them."], "r²SCAN+rVV10": {"top_eV": 1.68, "reaction_energy_with_the_by_product_in_the_gas_eV": 0.57}, "notes_on_the_results": {"doubts": ["Its saddle wasn't followed down to the reactants and the products."]}}]}}, "precursor_on_a_layer_with_one_molecule_missing": {"SiO₂": {"note": "These take the layer as given, though r²SCAN+rVV10 doesn't show it to stay at 400 or 550 °C.", "cell": "1.45 nm², with 137 atoms in the slab and its layer, 1×1 k-points and a cutoff of 540 eV", "not_searched": ["The clean face's reaction MoCl₅ → MoCl₄* + Cl* wasn't searched here."], "whole_molecule": {"held_by": "no bond or hydrogen bond, going by distances", "shortest_distances_Å": {"its Cl to the face's Si": 3.53}, "height_of_its_Mo_above_the_undisturbed_layer's_highest_heavy_atom_Å": 0.4, "bader_charge_of_the_bound_molecule_e": 0.0, "binding_energy_eV": {"r²SCAN+rVV10": -0.66, "rev-vdW-DF2": -0.58, "optB88-vdW": -0.86, "HSE06-D3(BJ)": -0.81, "spread": "0.28 eV (42%)"}, "vibrations": "estimated", "desorption": {"log10_prefactor_per_second_at_400_C": 16.5, "log10_rate_constant_per_second": {"r²SCAN+rVV10": [11.6, 12.7, "at once"], "rev-vdW-DF2": [12.4, "at once", "at once"], "optB88-vdW": [9.6, 11.2, 12.2], "HSE06-D3(BJ)": [10.1, 11.6, 12.5], "spread": [2.8, null, null]}}}, "fastest_reaction_by_r²SCAN+rVV10_at_400_C": {"equation": "O–H* + MoCl₅ → O–MoCl₄* + HCl", "sort": "exchange of its Cl with the face's O–H", "lengths_at_its_top_Å": {"O–H, parting": 1.31, "H–Cl, forming": 1.47, "Mo–O, forming": 1.99}, "barrier_eV": {"rev-vdW-DF2": 0.98, "optB88-vdW": 0.98, "HSE06-D3(BJ)": 1.0}, "top_eV": {"r²SCAN+rVV10": 0.18, "rev-vdW-DF2": 0.41, "optB88-vdW": 0.12, "HSE06-D3(BJ)": 0.19, "spread": "0.29 eV (161%)"}, "reaction_energy_with_the_by_product_in_the_gas_eV": {"r²SCAN+rVV10": 0.12, "rev-vdW-DF2": 0.32, "optB88-vdW": 0.11, "HSE06-D3(BJ)": 0.03, "spread": "0.29 eV (242%)"}, "vibrations": "calculated and from the clean face and estimated", "log10_prefactor_per_second_at_400_C": 12.1, "notes_on_the_results": {"doubts": ["In DFT its products didn't keep the equation's bonds while they lay together on the surface, so only their energy apart is given."]}}, "log10_rate_of_the_fastest_reaction_per_site_per_second": {"r²SCAN+rVV10": [-2.1, -1.8], "rev-vdW-DF2": [-4.3, -3.5, -3.0], "optB88-vdW": [-1.3, -1.2], "HSE06-D3(BJ)": [-2.2, -1.9]}, "other_reactions": [{"equation": "O–[C₃H₉Si]* + MoCl₅ → O–MoCl₄* + [C₃H₉Si]Cl, where the inhibitor's group is in square brackets", "doubts": ["Some of these results are doubtful; see the notes after them."], "r²SCAN+rVV10": {"top_eV": 1.19, "reaction_energy_with_the_by_product_in_the_gas_eV": -0.05}, "notes_on_the_results": {"doubts": ["Its saddle wasn't followed down to the reactants and the products."]}}]}}, "comparison": {"about": "These are calculated steps on ideal slabs, and no forecast of whether or where a film grows, even where the methods agree. A rule that we built on such steps called 22 of 50 published cases of selective deposition rightly (44%), where always saying “no selectivity” gets 25. What follows comes from the same states as the rates above. The precursor's uptake is how often an empty site gains it for at least a second. Where the bound molecule stays that long, every collision is assumed to count, less any that a calculated saddle before that state turns back. Otherwise it's the collisions times the chance of its likeliest reaction that leaves its central atom there. It has a range where a product can fall back or carry that atom off, or where the whole molecule, if it ignored its neighbours, would fill most sites but leaves within a second, as the further step that uses that state up takes a second or no time. Where r²SCAN+rVV10 has a by-product leave within that second, its calculated exit is the further step, and gives no range. By our own criterion the inhibitor stays where a lone molecule takes the layer's form within 100 s at 100 Pa, and then can't return to the gas within a second. A form that loses an H to a metal, or an acidic one to a bare metallic nitride's N or a metal's adsorbed O (whose hop to the metal is assumed), stays instead unless it's over 0.2 eV uphill in free energy, with that H adsorbed or gone as H₂ at 0.1 Pa, and always where we lack the H's energy. The layer is then taken to be complete, unless heat removes one of its molecules, or takes one over the top of a scission on a metal (other than a β hydrogen's), within a second, which may only thin it, and the precursor then has no rate. Nor has it where a form that wouldn't last crosses such a top, or loses one of two fragments other than H, sooner than it returns to the gas. Otherwise, where no form stays the surface is taken to be clean, though a few molecules may still break there, and where only another form does, whose layer wasn't calculated, the precursor has no rate. A layer is full by our own cut-off on what a further molecule gains, and a missing molecule's site is as it was before the inhibitor came. Further bonds, cross-links and reactions of a molecule's leftover ligands are left out, and only a few sorts of loss were searched. A form that has given off a by-product is assumed not to return, though on a hydroxylated oxide it might, by taking a neighbouring OH's proton.", "the_inhibitor's_fate": {"Si₃N₄": {"r²SCAN+rVV10": ["reacts too slowly to stay", "reacts too slowly to stay", "reacts too slowly to stay"], "rev-vdW-DF2": ["reacts too slowly to stay", "reacts too slowly to stay", "reacts too slowly to stay"], "optB88-vdW": ["reacts too slowly to stay", "reacts too slowly to stay", "reacts too slowly to stay"], "HSE06-D3(BJ)": ["reacts too slowly to stay", "reacts too slowly to stay", "reacts too slowly to stay"], "ωB97M-V": ["reacts too slowly to stay", "reacts too slowly to stay", "reacts too slowly to stay"]}, "SiO₂": {"r²SCAN+rVV10": ["stays", "is thinned by heat", "is thinned by heat"], "rev-vdW-DF2": ["stays", "is thinned by heat", "is thinned by heat"], "optB88-vdW": ["stays", "is thinned by heat", "is thinned by heat"], "HSE06-D3(BJ)": ["stays", "is thinned by heat", "is thinned by heat"], "ωB97M-V": ["stays", "is thinned by heat", "is thinned by heat"]}}, "log10_of_the_precursor's_uptake_on_Si₃N₄_over_that_on_SiO₂": {"without the inhibitor": {"r²SCAN+rVV10": [1.7, 1.7], "rev-vdW-DF2": ["1.5 to 2.5"], "optB88-vdW": [0.0, 0.4, 0.5], "HSE06-D3(BJ)": [0.3, 1.1]}}, "at_400_C": {"the inhibitor": "By r²SCAN+rVV10, on Si₃N₄ the inhibitor reacts too slowly to stay, and on SiO₂ it is thinned by heat. On SiO₂ the inhibitor's own barrier is rough, as its top is no saddle. On SiO₂ heat removes a better-held molecule of the layer in very roughly 10^-2 s (C₃H₉OSi* + H* → C₃H₁₀OSi, +2.2 eV), but that uses up the acidic H, and so only thins it. What that leaves can differ from the calculated gap.", "without the inhibitor": "By r²SCAN+rVV10, on Si₃N₄ the precursor is taken up by reacting (N–H* + MoCl₅ → N–MoCl₄* + HCl), at about 10^4 s⁻¹. On Si₃N₄ that uptake is an empty site's, but most sites hold the whole molecule, and so react at about 10^2 s⁻¹. On SiO₂ the precursor is taken up by reacting (O–H* + MoCl₅ → O–MoCl₄* + HCl), at about 10^2 s⁻¹. On SiO₂ that reaction may have an easier way than the one that is given, so the rate may be too low. Its calculated uptake is at least tenfold faster on Si₃N₄ by r²SCAN+rVV10, rev-vdW-DF2 and HSE06-D3(BJ), but within tenfold on the two by optB88-vdW. It's over 1 s⁻¹ on both by all 4 methods."}}}